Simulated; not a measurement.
{"formula": "CoS", "space_group": "P4/nmm", "property": "relaxed structure and formation energy", "method": {"name": "r²SCAN+rVV10", "program": "dft", "known_error": "On layered crystals in our tests, it missed measured formation enthalpies by 0.08 eV per atom and volumes by 1.9% on average. Its competing phases and elements may have used any of our builds. Put on one zero, their energies agreed within 0.13 meV per atom in nine of ten, but about one magnetic run in fifty ended in another state."}, "notes": ["A learned potential took the relaxation's first steps, and DFT finished it. No distortion of lower symmetry was looked for, except any that an order of spins or orbitals brings, so the crystal may be unstable against one.", "The hull is built from a list of measured and predicted phases of these elements, in the same method. Most of those were relaxed by a learned potential and then loosely by DFT, which in a few left the potential's cell as it was.", "In our tests the cohesive energies of 22 transition metals missed by 0.4 eV per atom on average, and a compound carries its elements' errors in proportion.", "The states at the Fermi level are averaged over about 0.1 eV.", "Without a U, r²SCAN+rVV10 can turn an insulating sulfide or selenide with moments into a metal, as r²SCAN did GaV₄S₈ in our tests, though most such metals had no gap in HSE06 either.", "r²SCAN+rVV10 can give a metal moments that are too large, or that the real one lacks, and can choose the wrong order."], "caution": "Some of these results are doubtful; see the notes after them.", "structure": {"origin_choice": 2, "cell": {"a": 3.606, "c": 4.82}, "sites": [["Co", "2a", 0.75, 0.25, 0], ["S", "2c", 0.25, 0.25, 0.2455]], "relaxed_in": "r²SCAN+rVV10", "before_relaxation": {"source": "a calculated one from the Alexandria database", "space_group": "P2_1/m", "cell": {"a": 3.632, "b": 3.632, "c": 5.38, "beta": 90.71}, "sites": [["Co", "2e", 0.25, 0.25, 0], ["S", "2e", 0.7459, 0.25, 0.7757]]}}, "values": {"formation_energy_eV_per_atom": -0.36, "energy_above_hull_meV_per_atom": 134, "cohesive_energy_eV_per_atom": 4.39, "band_gap_eV": 0.0, "states_at_fermi_level_per_eV_per_atom": 0.53, "unenhanced_sommerfeld_coefficient_mJ_per_K2_per_mol_of_atoms": 1.25, "density_g_per_cm3": 4.82, "volume_Å3_per_atom": 15.67, "magnetic_order": "antiferromagnetic", "kind_of_order_is_decided_in_this_method": false, "net_moment_μB_per_formula_unit": 0.0, "dimensions_of_bonding": 2, "is_polar": false, "nearest_neighbours_Å": {"Co–S": 2.16}, "neighbours": {"Co": "4 S at 2.16 Å and 4 Co at 2.55 Å [CoS₄ tetrahedron]", "S": "4 Co at 2.16 Å"}, "lowest_mixture_of_other_formulas": [{"formula": "Co3S4", "space_group": "Fd-3m", "share_of_atoms": 0.875, "formation_energy_eV_per_atom": -0.559, "structure_is_from": "the Materials Project"}, {"formula": "Co", "share_of_atoms": 0.125}], "energy_above_that_mixture_meV_per_atom": 129}, "measured": ["Measured on CoS (P63/mmc): cohesive energy 4.1 eV per atom.", "Measured on CoS (amorphous): density 5.45 g/cm³.", "Measured on CoS (P63/mmc): density 5.95 g/cm³.", "Measured on CoS (β, P63/mmc): formation enthalpy -19.8 kcal/mol (298 K).", "Measured on CoS (hexagonal, P63/mmc): formation enthalpy -85 kJ/mol.", "Measured on CoS (P63/mmc): formation enthalpy -80.8 kJ/mol (298 K).", "Measured on CoS (P63/mmc): volume 12.66 Å³/atom (diffraction)."], "notes_on_the_results": {"notes": ["The crystal's relaxation began in space group P2_1/m with 4 atoms in the primitive cell, and ended within 0.03 Å of the higher symmetry of space group P4/nmm.", "Through its 4 S, Co shares edges with 4 Co, and corners with 4 Co (Co–S–Co 113°).", "The strongest bonds, judged by their lengths, form layers, and the shortest contact between those is S–S at 3.54 Å.", "The formation energy is relative to ferromagnetic fcc Co (lower in r²SCAN+rVV10 than its usual form) and orthorhombic S₈.", "The crystal lies 134 meV per atom above another structure of this formula, one from our own calculations in space group F-43m. That structure has a formation energy of −0.494 eV per atom and 17.3 Å³ per atom, and is listed with 2 atoms in its primitive cell. On its own mesh of k-points, that structure's gap is 0.7 eV in r²SCAN+rVV10 (a full calculation may find another magnetic order, and a gap that differs by about 1 eV).", "The magnetic order is undecided, since the lowest states are too close to rank with confidence."]}, "run_times": {"relaxation_and_ground_state": ["The learned potential PET-OMat, first guess at the structure, which DFT may not use (4 atoms): 8 s on 4 vCPUs (AMD EPYC).", "r²SCAN+rVV10 single point, 12 runs (4 atoms): from 9 s (672 k-points, light settings) to 38 s (640 k-points, spin-polarised, light settings) on 4 vCPUs, summing to 4.2 min.", "r²SCAN+rVV10 single point, 14 runs (spin-polarised, light settings): from 5 s (8 atoms, 324 k-points) to 43 s (8 atoms, 320 k-points) on 16 vCPUs, summing to 3.1 min.", "r²SCAN+rVV10 relaxation, 10 runs: from 10 s (4 atoms, 560 k-points, 7 steps) to 54 s (8 atoms, 1,960 k-points, spin-polarised, 5 steps) on 16 vCPUs, summing to 5.0 min.", "r²SCAN+rVV10 single point (4 atoms, 672 k-points, spin-polarised, light settings): 91 s on 4 vCPUs (Intel Xeon).", "r²SCAN+rVV10 single point with band energies (8 atoms, 1,960 k-points, bands at 178 k-points, spin-polarised): 12 s on 16 vCPUs (AMD EPYC).", "Together these used 2.6 vCPU-hours."]}}